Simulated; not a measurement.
{"formula": "LaSbTe", "space_group": "P4/nmm", "property": "surface energy and work function", "of": {"face": "(1 0 0)", "termination": "half a plane of LaSbTe, with LaSbTe at 2.20 Å beneath it as cut"}, "method": {"name": "r²SCAN+rVV10 on a slab", "program": "dft", "known_error": "In our r²SCAN tests, work functions were 0.2 eV too low on average and up to 0.7 (37 faces of 16 crystals), and five elements' mean surface energies within 21% of measurement; compounds' are untested."}, "notes": ["The surface stress is rough: in our test on one face of a metal, it went from 0.8 to 1.9 N/m with the mesh and the thickness.", "The cut leaves half of one plane on each side, and a face that ends in a whole plane can have very different values.", "The cut breaks 9.4 La–Te (3.24 Å), 7.1 La–Sb (3.46 Å) and 4.7 Sb–Sb (3.11 Å) bonds per nm², for the two new faces together.", "The slab is bare and stoichiometric. A learned potential (PET-OMat) chose its cut and starting positions, from which r²SCAN+rVV10 relaxed it. A reconstruction may have been missed, and no other thickness was tried.", "The values leave out spin–orbit coupling."], "structure": {"origin_choice": 2, "cell": {"a": 4.397, "c": 9.637}, "sites": [["La", "2c", 0.25, 0.25, 0.2773], ["Sb", "2a", 0.75, 0.25, 0], ["Te", "2c", 0.25, 0.25, 0.6274]], "relaxed_in": "r²SCAN+rVV10", "starting_structure": "a calculated one from the Materials Project", "slab": {"atoms": 48, "thickness_A": 17.6, "surface_cell": {"a": 8.79, "b": 9.64, "gamma": 90.0}}}, "values": {"surface_energy_J_per_m2": 0.97, "work_function_eV": 4.06, "tensile_surface_stress_averaged_over_directions_N_per_m": 0.6, "outer_atoms_move_out_from_slab_middle_A": {"La": -0.29, "Sb": -0.27, "Te": 0.15}}, "ground_state": {"method": "r²SCAN+rVV10", "program": "dft", "energy_above_hull_meV_per_atom": 0, "magnetic_order": "none"}, "notes_on_the_results": {"notes": ["Another cut of this face gives 0.91 J/m²."]}, "run_times": {"this_property": ["The learned potential PET-OMat, first guess at the structure, which DFT may not use (6 atoms): 7 s on 4 vCPUs (AMD EPYC).", "The learned potential PET-OMat, screening and relaxations of candidate slabs, 3 runs (at most 112 atoms): from 33 s (1 face) to 86 s (12 faces) on 16 vCPUs (Intel Xeon), summing to 2.5 min.", "r²SCAN+rVV10 relaxation in a fixed cell, 4 runs (cell with vacuum): from 13 s (12 atoms, 81 k-points, 4 steps) to 4.7 min (48 atoms, 20 k-points, 6 steps) on 16 vCPUs (AMD EPYC), summing to 6.4 min.", "r²SCAN+rVV10 single point, 7 runs: from 13 s (12 atoms, 169 k-points, cell with vacuum) to 4.5 min (48 atoms, 42 k-points, cell with vacuum) on 16 vCPUs (AMD EPYC), summing to 7.1 min.", "r²SCAN+rVV10 single point (6 atoms, 1,183 k-points): 19 s on 4 vCPUs (Intel Xeon 6975P-C).", "r²SCAN+rVV10 single point with band energies (24 atoms, 78 k-points, bands at 21 k-points, cell with vacuum): 66 s on 16 vCPUs (AMD EPYC).", "Together these used 4.6 vCPU-hours.", "These runs were for 4 cuts of its faces together."]}}